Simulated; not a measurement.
{"formula": "PdAuSe2", "space_group": "R-3m", "property": "optical response and colour of a metal", "method": {"name": "r²SCAN", "program": "dft", "known_error": "In our tests on 21 metals, its reflectance near 633 nm missed the measured one by 4 percentage points in the median, but by 19 to 28 in copper, TiN and AuAl₂, and in an earlier test by 38 in VN."}, "notes": ["The spectrum is that of independent particles, without local fields or spin–orbit coupling. The free electrons' damping isn't calculated, but taken as 0.1 eV. The transitions between bands are smeared by 0.1 eV, and their lifetimes, which would smooth peaks and dips, are left out.", "A reflectance is a flat surface's at normal incidence, and the colour is that of its mirror reflection in daylight. They and ε are means over polarisations. The film is free-standing and has that mean ε, and the sunlight is AM1.5G. The sphere is far smaller than the wavelength, and a value for a range is a mean over photon energy.", "r²SCAN puts the filled d bands of Au too high, so any transitions from them begin too low, in a true metal by some tenths of an eV.", "The lowest plasmon is taken as the first energy at which ε₁ rises through zero with an ε₂ under 2, or under 5 if that zero is sharp. The strongest peak of energy loss can lie far higher. Over 8 eV ε₁ often grazes zero, so the plasmon can be many eV wide, and another zero could have counted. Its energy hasn't been tested against measurement."], "structure": {"cell": {"a": 3.801, "c": 22.231}, "sites": [["Pd", "3a", 0, 0, 0], ["Au", "3b", 0, 0, 0.5], ["Se", "6c", 0, 0, 0.3916]], "relaxed_in": "r²SCAN", "starting_structure": "a calculated one from the Alexandria database"}, "values": {"unscreened_plasma_energy_of_free_electrons_eV": 3.89, "least_unscreened_plasma_energy_over_polarisations_eV": 3.48, "polarisation_of_plasmon_and_onset": "along c", "lowest_plasmon_eV": 15.31, "interband_onset_eV": null, "reflectance_percent": {"450 nm": 45, "550 nm": 46, "633 nm": 46, "650 nm": 46}, "permittivity_at_633_nm": {"ε1": 3.9, "ε2": 16}, "interband_ε2": {"0.5 eV": 27, "0.75 eV": 8.6, "1 eV": 3.7, "1.25 eV": 8.6, "1.5 eV": 11, "2 eV": 15, "3 eV": 8.2, "5 eV": 7.1}, "colour_CIELAB": {"L*": 73, "a*": 2, "b*": 1, "C*": 2}, "sunlight_absorbed_by_an_opaque_piece_percent": 54, "daylight_through_a_10_nm_film_percent": 32, "width_of_hyperbolic_range_eV": 0.05, "absorption_of_a_small_sphere_in_water_um2_per_um3": {"400 to 700 nm": 21, "700 to 1350 nm": 7.4}, "mean_interband_ε2_from_800_to_2500_nm": 10}, "ground_state": {"method": "r²SCAN", "program": "dft", "energy_above_hull_meV_per_atom": 86, "magnetic_order": "none"}, "notes_on_the_results": {"notes": ["The free electrons' plasma energy is 3.89 eV (3.5 across c and 4.6 along c). The plasmon is given for light polarised along c, where the crystal conducts best. That polarisation's ε₁ first rises through zero at 1.17 eV, but with an ε₂ of 5.6 that is too damped to count as a plasmon. The lowest zero that is sharp, or has little loss, is the plasmon at 15.31 eV.", "Up to 8 eV, the mean ε₂ of the transitions between bands has local peaks of 28 at 0.5 eV, 15 at 1.8 eV and 9.8 at 4.6 eV. For light polarised along c, the ε₂ of the transitions between bands is already over 1 at 0.3 eV, the lowest energy that is looked at, so no onset is given. A clear window, in which it stays under 1 just above the plasmon, is looked for only where the plasmon lies under 5 eV.", "At 633 nm, depending on the polarisation, it reflects 45% across c and 49% along c, a contrast of 4 points.", "Between 0.5 and 5 eV, a small sphere of it in water absorbs with its most prominent peak at 3.16 eV, where its cross-section for each volume is 44 μm² per μm³ and ε is −0.88 + 6.5i for the polarisation that absorbs most. By 5 eV that cross-section has risen further, to 59. The sphere's plasmon needs ε₁ near −3.5 and a small ε₂.", "From 1.05 eV to 1.10 eV the crystal is hyperbolic: ε₁ is negative for one polarisation and positive for another, and in both larger in size than ε₂. The loss matters least at 1.09 eV, where ε is 7.0 + 6.2i across c and −5.6 + 4.7i along c. Its lower end is set by the positive ε₁, and just beyond it ε is 5.3 + 5.4i across c. Its upper end is set by the negative ε₁, and just beyond it ε is −4.1 + 4.8i along c."]}, "run_times": {"this_property": ["r²SCAN single point with independent-particle optics (4 atoms, 722 k-points, 361-point k-mesh for the optics, 67 bands, k·p interpolation between the k-points): 33 s on 4 vCPUs (Intel Xeon)."]}}